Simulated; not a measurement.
{"formula": "MgMnVF6", "space_group": "P4_2nm", "property": "band gap and magnetic moments under pressure", "method": {"name": "r²SCAN+U (U = 1.7 eV on Mn and 1 eV on V), from cells of slightly less and more volume with the shape and atoms relaxed, at 0 K", "program": "dft", "known_error": "In our tests of r²SCAN on nine mostly stiff crystals without moments, the gap's dE/d ln V was on average 1.0 eV from the measured one and its dE/dP 7 meV per GPa, though a soft crystal's error per GPa can be many times that, and those tests say nothing of a magnet's slopes."}, "notes": ["The remaining notes are on the crystal's structure and ground state.", "In our tests on five chlorides and bromides, the gap in r²SCAN with a U was up to 1.5 eV too narrow. We have tested no fluoride, whose gap may be several eV too narrow.", "r²SCAN+U can choose the wrong magnetic order, or give one to a crystal that really has none."], "caution": "Some of these results are doubtful; see the notes after them.", "values": {"gap_slope_with_pressure_meV_per_GPa": 12.8, "gap_slope_with_log_volume_eV": -1.3, "least_direct_gap_slope_with_log_volume_eV": -0.69, "log_moment_slope_with_log_volume": 0.06, "hydrostatic_bulk_modulus_GPa": 102}, "structure": {"cell": {"a": 4.783, "c": 9.566}, "sites": [["Mg", "2a", 0, 0, 0], ["Mn", "2a", 0, 0, 0.3334], ["V", "2a", 0, 0, 0.6658], ["F", "4c", 0.1897, 0.1897, 0.8395], ["F", "4c", 0.1932, 0.1932, 0.1576], ["F", "4c", 0.2057, 0.2057, 0.5018]], "relaxed_in": "r²SCAN+U (U = 1.7 eV on Mn and 1 eV on V)", "starting_structure": "a calculated one from the Alexandria database"}, "ground_state": {"method": "r²SCAN+U", "program": "dft", "energy_above_hull_meV_per_atom": 5, "band_gap_eV": 2.36, "magnetic_order": "ferrimagnetic"}, "notes_on_the_results": {"notes": ["With 2% less and more volume (steps of 0.02 in ln V), and the shape and atoms relaxed, in the same magnetic order, the pressure changes by +2.13 and −1.94 GPa, which is a bulk modulus of 102 GPa. Each 1% of volume changes a by 0.38% and c by 0.24%.", "The r²SCAN+U gap changes by +27 meV when squeezed and by −25 meV when stretched, so dE/d ln V is −1.30 eV and dE/dP is 12.8 meV per GPa.", "The least direct gap changes by +14 meV when squeezed and by −13 meV when stretched, so its dE/d ln V is −0.69 eV and its dE/dP is 6.7 meV per GPa.", "The integral of the spin density's size, which is 0.88 μB per atom, changes by −0.12% when squeezed and by +0.11% when stretched, so d ln m/d ln V is 0.06. The net moment doesn't change.", "A slope of under 1 eV in the volume is within the method's error, so even its sign is unsure."]}, "run_times": {"this_property": ["r²SCAN+U relaxation in a fixed cell, 5 runs (18 atoms, 192 k-points, spin-polarised): from 19 s (2 steps) to 25 s (4 steps) on 16 vCPUs (AMD EPYC), summing to 1.9 min.", "r²SCAN+U single point with band energies, 3 runs (18 atoms, 192 k-points, spin-polarised): from 15 s (bands at 23 k-points) to 19 s (bands at 31 k-points) on 16 vCPUs (AMD EPYC), summing to 51 s.", "Together these used 44 vCPU-minutes."]}}